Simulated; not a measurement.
{"formula": "K2Cr2SnO6", "space_group": "C2/m", "property": "relaxed structure and formation energy", "method": {"name": "r²SCAN+U (U = 1 eV on Cr)", "program": "dft", "known_error": "On oxides and halides with a U in our tests, it missed measured formation enthalpies by 0.03 eV per atom and volumes by 1% on average. Its competing phases and elements may have used any of our builds. Put on one zero, their energies agreed within 0.13 meV per atom in nine of ten, but about one magnetic run in fifty ended in another state."}, "notes": ["A learned potential took the relaxation's first steps, and DFT finished it. No distortion of lower symmetry was looked for, except any that an order of spins or orbitals brings, so the crystal may be unstable against one.", "The values with spin–orbit coupling rest on a further run, with no atom moved and the spins started along c. All the others leave it out.", "The hull is built from a list of measured and predicted phases of these elements, in the same method. Most of those were relaxed by a learned potential and then loosely by DFT, which in a few left the potential's cell as it was.", "The energies of the metals with a U, and of O₂, F₂ and Cl₂, each have a shift that is fitted to measured formation enthalpies.", "A label such as O1 counts that element's sites, in the structure's order.", "The formation energy is relative to bcc K, Cr's fitted energy, grey Sn and O₂'s fitted energy.", "Our list of phases has no other structure of this formula, so none was compared.", "Its gap is called direct or indirect in the zone of the magnetic cell, which is twice as large as the crystal's primitive cell and folds its bands.", "In our tests on oxides, the gap in r²SCAN with a U missed measured ones by 0.5 eV on average, and was about as often too wide as too narrow.", "r²SCAN+U can choose the wrong magnetic order, or give one to a crystal that really has none."], "values": {"formation_energy_eV_per_atom": -2.144, "energy_above_hull_meV_per_atom": 0, "band_gap_eV": 3.53, "gap_is_direct": false, "least_direct_gap_eV": 3.59, "density_g_per_cm3": 4.39, "volume_Å3_per_atom": 13.65, "magnetic_order": "antiferromagnetic", "kind_of_order_is_decided_in_this_method": true, "net_moment_μB_per_formula_unit": 0.0, "formation_energy_with_spin_orbit_eV_per_atom": -2.142, "band_gap_with_spin_orbit_eV": 3.53, "dimensions_of_bonding": 3, "is_polar": false, "nearest_neighbours_Å": {"Cr–O": 2.02, "Sn–O": 2.07, "K–O": 2.66}, "neighbours": {"K": "6 O (2 at 2.66, 2 at 2.72 and 2 at 2.75 Å)", "Cr": "6 O (2 at 2.02 and 4 at 2.03 Å) [CrO₆ octahedron, angles 82 to 97°]", "Sn": "6 O (2 at 2.07 and 4 at 2.08 Å) [SnO₆ octahedron, angles 82 to 98°]", "O1": "2 Cr at 2.03 Å, 1 Sn at 2.07 Å and 2 K at 2.72 Å", "O2": "2 Cr at 2.02 and 2.03 Å, 1 Sn at 2.08 Å and 2 K at 2.66 and 2.75 Å"}, "shortest_distances_of_other_pairs_Å": {"K–K": 3.03, "Cr–Cr": 3.04, "Cr–Sn": 3.05, "K–Cr": 3.54, "K–Sn": 3.58}, "lowest_mixture_of_other_formulas": [{"formula": "KCrO2", "space_group": "P6_3/mmc", "share_of_atoms": 0.364, "formation_energy_eV_per_atom": -2.137, "structure_is_from": "the Materials Project"}, {"formula": "K2Sn3O7", "space_group": "Pnma", "share_of_atoms": 0.364, "formation_energy_eV_per_atom": -1.972, "structure_is_from": "the Materials Project"}, {"formula": "KCr3O5", "space_group": "C2/m", "share_of_atoms": 0.273, "formation_energy_eV_per_atom": -2.288, "structure_is_by_analogy": true}], "energy_above_that_mixture_meV_per_atom": -26}, "structure": {"cell": {"a": 5.294, "b": 9.175, "c": 6.451, "beta": 106.56}, "sites": [["K", "4g", 0, 0.1694, 0], ["Cr", "4h", 0, 0.3344, 0.5], ["Sn", "2c", 0, 0, 0.5], ["O", "4i", 0.2804, 0, 0.3316], ["O", "8j", 0.227, 0.1718, 0.6663]], "relaxed_in": "r²SCAN+U (U = 1 eV on Cr)", "before_relaxation": {"source": "a guess, made by putting other elements into another crystal's structure, and relaxing or resizing it with learned potentials", "space_group": "C2/m", "cell": {"a": 5.279, "b": 9.177, "c": 6.489, "beta": 106.83}, "sites": [["K", "4g", 0, 0.1691, 0], ["Cr", "4h", 0, 0.3341, 0.5], ["Sn", "2c", 0, 0, 0.5], ["O", "4i", 0.2814, 0, 0.3323], ["O", "8j", 0.2285, 0.1718, 0.6665]]}}, "notes_on_the_results": {"notes": ["Through its 6 O, Cr shares edges with 3 Cr and 3 Sn. Through its 6 O, Sn shares edges with 6 Cr. That count leaves out K.", "The relaxed crystal is itself among the listed phases, one built by analogy with a form of K₂Rh₂SnO₆.", "Occupations of the d shells' natural orbitals, out of 1 for each spin, with U = 1 eV on Cr: Cr, majority 0.99, 0.98 × 2, 0.32, 0.31 and minority 0.24, 0.23, 0.08 × 3."]}, "run_times": {"relaxation_and_ground_state": ["The learned potential PET-OMat, first guess at the structure, which DFT may not use (11 atoms): 9 s on 4 vCPUs (Intel Xeon).", "r²SCAN+U single point, 14 runs: from 7 s (11 atoms, 45 k-points, light settings) to 22 s (22 atoms, 24 k-points, spin-polarised, light settings) on 4 vCPUs (Intel Xeon), summing to 3.5 min.", "r²SCAN+U single point, 7 runs (spin-polarised): from 6 s (22 atoms, 24 k-points, light settings) to 41 s (22 atoms, 120 k-points) on 16 vCPUs (Intel Xeon), summing to 1.7 min.", "r²SCAN+U relaxation, 2 runs (spin-polarised, 5 steps): 8 s (11 atoms, 80 k-points) and 19 s (22 atoms, 40 k-points) on 16 vCPUs.", "r²SCAN+U single point with band energies, 3 runs (22 atoms, spin-polarised): from 18 s (24 k-points, bands at 15 k-points) to 66 s (120 k-points, bands at 99 k-points) on 16 vCPUs (Intel Xeon), summing to 2.2 min.", "r²SCAN+U+SOC single point with band energies (22 atoms, 24 k-points, bands at 15 k-points): 50 s on 16 vCPUs (Intel Xeon).", "Together these used 98 vCPU-minutes."]}}